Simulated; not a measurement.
{"formula": "Sc5Pd6Cu", "space_group": "Immm", "property": "relaxed structure and formation energy", "method": {"name": "r²SCAN", "program": "dft", "known_error": "On alloys and other crystals with few anions or none in our tests, it missed measured formation enthalpies by 0.05 eV per atom and volumes by 1.5% on average. Its competing phases and elements may have used any of our builds. Put on one zero, their energies agreed within 0.13 meV per atom in nine of ten, but about one magnetic run in fifty ended in another state."}, "notes": ["A learned potential took the relaxation's first steps, and DFT finished it. No distortion of lower symmetry was looked for, except any that an order of spins or orbitals brings, so the crystal may be unstable against one.", "The hull is built from a list of measured and predicted phases of these elements, in the same method. Most of those were relaxed by a learned potential and then loosely by DFT, which in a few left the potential's cell as it was.", "In our tests the cohesive energies of 22 transition metals missed by 0.4 eV per atom on average, and a compound carries its elements' errors in proportion.", "The states at the Fermi level are averaged over about 0.1 eV.", "A label such as Sc1 counts that element's sites, in the structure's order.", "The formation energy is relative to hcp Sc (ferromagnetic in r²SCAN, unlike the real metal; the moments lower that metal by about 40 meV per Sc atom), fcc Pd (ferromagnetic in r²SCAN, unlike the real metal; the moments lower that metal by about 10 meV per Pd atom) and fcc Cu.", "Our list of phases has no other structure of this formula, so none was compared."], "values": {"formation_energy_eV_per_atom": -0.8, "energy_above_hull_meV_per_atom": 45, "cohesive_energy_eV_per_atom": 4.85, "band_gap_eV": 0.0, "states_at_fermi_level_per_eV_per_atom": 0.6, "unenhanced_sommerfeld_coefficient_mJ_per_K2_per_mol_of_atoms": 1.42, "density_g_per_cm3": 7.53, "volume_Å3_per_atom": 17.04, "magnetic_order": "none", "dimensions_of_bonding": 3, "is_polar": false, "nearest_neighbours_Å": {"Sc–Pd": 2.71, "Pd–Cu": 2.82}, "neighbours": {"Sc1": "8 Pd (4 at 2.75 and 4 at 2.79 Å), 4 Sc at 3.27 Å and 2 Cu at 3.30 Å", "Sc2": "8 Pd (2 at 2.71, 4 at 2.84 and 2 at 2.96 Å), 2 Cu at 3.07 Å and 4 Sc at 3.31 Å", "Sc3": "8 Pd (2 at 2.74 and 6 at 2.80 Å) and 6 Sc (2 at 3.27 and 4 at 3.31 Å)", "Pd1": "6 Sc (2 at 2.71, 2 at 2.75 and 2 at 2.80 Å), 2 Cu at 2.89 Å and 5 Pd (1 at 3.06 and 4 at 3.22 Å)", "Pd2": "7 Sc at 2.74 to 2.96 Å, 1 Cu at 2.82 Å and 6 Pd at 3.20 to 3.35 Å", "Cu": "8 Pd (4 at 2.82 and 4 at 2.89 Å) and 6 Sc (4 at 3.07 and 2 at 3.30 Å)"}, "lowest_mixture_of_other_formulas": [{"formula": "ScPd", "space_group": "Pm-3m", "share_of_atoms": 0.694, "formation_energy_eV_per_atom": -0.908, "structure_is_from": "the Materials Project"}, {"formula": "Sc2Pd5Cu", "space_group": "Pbam", "share_of_atoms": 0.222, "formation_energy_eV_per_atom": -0.832, "structure_is_by_analogy": true}, {"formula": "ScPdCu4", "space_group": "F-43m", "share_of_atoms": 0.083, "formation_energy_eV_per_atom": -0.35, "structure_is_from": "OQMD"}], "energy_above_that_mixture_meV_per_atom": 45}, "structure": {"cell": {"a": 4.565, "b": 6.598, "c": 13.581}, "sites": [["Sc", "2a", 0, 0, 0], ["Sc", "4i", 0, 0, 0.3491], ["Sc", "4j", 0.5, 0, 0.1726], ["Pd", "4h", 0, 0.2684, 0.5], ["Pd", "8l", 0, 0.2465, 0.1673], ["Cu", "2d", 0.5, 0, 0.5]], "relaxed_in": "r²SCAN", "before_relaxation": {"source": "a calculated one from the Alexandria database", "space_group": "Immm", "cell": {"a": 4.608, "b": 6.622, "c": 13.743}, "sites": [["Sc", "2a", 0, 0, 0], ["Sc", "4i", 0, 0, 0.348], ["Sc", "4j", 0.5, 0, 0.1718], ["Pd", "4h", 0, 0.2674, 0.5], ["Pd", "8l", 0, 0.2454, 0.1681], ["Cu", "2d", 0.5, 0, 0.5]]}}, "notes_on_the_results": {"notes": ["No lower state came from starting with parallel or opposed spins."]}, "run_times": {"relaxation_and_ground_state": ["The learned potential PET-MAD, first guess at the structure, which DFT may not use (12 atoms): 14 s on 4 vCPUs (AMD EPYC).", "r²SCAN single point, 9 runs (12 atoms): from 14 s (160 k-points, light settings) to 35 s (160 k-points, spin-polarised, light settings) on 4 vCPUs (AMD EPYC), summing to 3.5 min.", "r²SCAN single point, 2 runs: 14 s (12 atoms, 480 k-points) and 16 s (24 atoms, 80 k-points, spin-polarised, light settings) on 16 vCPUs (AMD EPYC).", "r²SCAN relaxation, 2 runs (12 atoms): 24 s (192 k-points, 8 steps) and 27 s (480 k-points, 5 steps) on 16 vCPUs (AMD EPYC).", "r²SCAN single point with band energies (12 atoms, 240 k-points, bands at 171 k-points): 16 s on 16 vCPUs (AMD EPYC).", "Together these used 41 vCPU-minutes."]}}